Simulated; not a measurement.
{"formula": "Zr5NiSb3", "space_group": "P6_3/mcm", "property": "surface energy and work function", "of": {"face": "(1 0 -1 0)", "termination": "Sb, with Zr at 0.41 Å beneath it as cut"}, "method": {"name": "r²SCAN on a slab", "program": "dft", "known_error": "In our r²SCAN tests, work functions were 0.2 eV too low on average and up to 0.7 (37 faces of 16 crystals), and five elements' mean surface energies within 21% of measurement; compounds' are untested."}, "notes": ["The surface stress is rough: in our test on one face of a metal, it went from 0.8 to 1.9 N/m with the mesh and the thickness.", "The cut breaks 24.1 Zr–Sb (3.03 to 3.07 Å) and 16.1 Zr–Zr (3.57 Å) bonds per nm², for the two new faces together.", "The slab is bare and stoichiometric. A learned potential (PET-OMat) chose its cut and starting positions, from which r²SCAN relaxed it. A reconstruction may have been missed, and no other thickness was tried.", "The values leave out spin–orbit coupling."], "values": {"surface_energy_J_per_m2": 1.16, "work_function_eV": 4.1, "tensile_surface_stress_averaged_over_directions_N_per_m": 2.1, "outer_atoms_move_out_from_slab_middle_A": {"Sb": 0.11}}, "structure": {"cell": {"a": 8.613, "c": 5.785}, "sites": [["Zr", "4d", "1/3", "2/3", 0], ["Zr", "6g", 0.2553, 0, 0.25], ["Ni", "2b", 0, 0, 0], ["Sb", "6g", 0.6115, 0, 0.25]], "relaxed_in": "r²SCAN", "starting_structure": "a calculated one from the Materials Project", "slab": {"atoms": 36, "thickness_A": 14.9, "surface_cell": {"a": 5.78, "b": 8.61, "gamma": 90.0}}}, "ground_state": {"method": "r²SCAN", "program": "dft", "energy_above_hull_meV_per_atom": 0, "magnetic_order": "none"}, "run_times": {"this_property": ["The learned potential PET-OMat, first guess at the structure, which DFT may not use (18 atoms): 14 s on 4 vCPUs (AMD EPYC).", "The learned potential PET-OMat, screening and relaxations of candidate slabs, 3 runs (at most 112 atoms): from 55 s (1 face) to 4.1 min (12 faces) on 16 vCPUs (AMD EPYC), summing to 6.3 min.", "r²SCAN relaxation in a fixed cell (36 atoms, 35 k-points, cell with vacuum, 4 steps): 92 s on 4 vCPUs (Intel Xeon 6975P-C).", "r²SCAN relaxation in a fixed cell, 2 runs (cell with vacuum): 6 s (54 atoms, 21 k-points, 6 steps) and 10 s (72 atoms, 15 k-points, 8 steps) on one H100 GPU.", "r²SCAN single point, 3 runs (cell with vacuum): from 35 s (36 atoms, 70 k-points) to 2.8 min (72 atoms, 28 k-points) on 16 vCPUs (AMD EPYC), summing to 5.0 min.", "r²SCAN single point, 2 runs (18 atoms): 5.2 min (630 k-points) and 7.7 min (640 k-points) on 4 vCPUs.", "r²SCAN single point (36 atoms, 336 k-points): 5 s on one H100 GPU.", "r²SCAN relaxation in a fixed cell, 2 runs (36 atoms, 25 k-points, cell with vacuum): 51 s (6 steps) and 72 s (7 steps) on 16 vCPUs (AMD EPYC).", "r²SCAN single point, 3 runs: from 21 s (18 atoms, 588 k-points) to 46 s (36 atoms, 49 k-points, cell with vacuum) on 16 vCPUs (AMD EPYC), summing to 1.9 min.", "Together these used 5.0 vCPU-hours and 20 s of an H100.", "These runs were for 5 cuts of its faces together."]}}